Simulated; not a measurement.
{"material": "amorphous Ge₂₃Se₄₇Te₃₀", "family": "selector and phase-change alloys", "design": {"base": "Se", "second": "Te", "second_percent": 30, "third": "Ge", "third_percent": 23, "fourth": null, "fourth_percent": 0}, "nominal_atomic_percent": {"Ge": 23.0, "Se": 47.0, "Te": 30.0}, "method": "One cell of this glass, which learned potentials quenched from the melt and DFT then relaxed. One cell's values scatter about the glass's. The melts were cooled under a load, which was chosen to bring six trial glasses near their measured densities. So fast a quench leaves more disorder than a real glass has, and the composition may really crystallise or unmix. VASP then calculated the cells in r²SCAN+rVV10 at one k-point, without spin. A cell counts as relaxed if no force is over 0.15 eV/Å. A learned potential proposes how the ions follow a strain or a field, and directions in which it slides are pinned. That can leave one cell's modulus a fifth too high. The moduli are Voigt's averages, an upper bound. Neighbours are counted within 0.4 Å of the sum of their covalent radii but not across four-membered rings, and their means are over the atoms. The mean bond length averages each kind of bond's median. The formation energy is from the elements' crystals and molecules, whose runs had their own cutoff and k-meshes, with no correction. The electrons' responses are plain r²SCAN's. The spectrum is of independent electrons on a finer mesh, with the empty bands raised by HSE06's shift. Tauc's line is fitted where α is 100,000 to 400,000 per cm. The index is at 1550 nm, from that spectrum alone. The index leaves out the defects' absorption, below the Tauc gap or under 0.25 eV in r²SCAN. A nearly gapless cell's index can be a fifth from the others'.", "check_against_measurements": {"summary": "Against measurements on chalcogenide films and glasses, this method's mean error, and its root-mean-square error in a change, were: density 3% low and 4% (32 cases, and 1 with no value); Young's modulus 14% low and 20% (32 cases); index 7% high and 11% (18 cases); dielectric constant κ 4% high and 24% (8 cases, and 2 with no value); Tauc gap 22% low and 29% (27 cases). Over amorphous materials of all sorts, they were 1% high and 2% for 50 bond lengths, and 1% high and 13% for 53 coordination numbers. Between like materials the Tauc gap did no better than predicting no change. There were too few cases to judge dielectric constant κ. No formation energy or thermal conductivity was compared.", "properties": {"density": {"bar": "met", "least_change_taken_as_resolved": "10%"}, "Young's modulus": {"bar": "missed, with an error in a change of 20%, against a bar of 13% and 44% for predicting no change", "least_change_taken_as_resolved": "22%"}, "refractive index": {"bar": "missed, with an error in a change of 11%, against a bar of 3.5% and 22% for predicting no change", "least_change_taken_as_resolved": "13%"}, "mean bond length": {"bar": "missed, with an error in a change of 2.7% among films, against a bar of 2% and 22% for predicting no change", "least_change_taken_as_resolved": "4%"}, "mean coordination number": {"bar": "missed, with an error in a change of 13% (15% among films), against a bar of 10% and 69% for predicting no change", "least_change_taken_as_resolved": "17%"}}, "failed": {"Tauc gap, between like materials": "an error in a change of 29%, against a bar of 9% and 24% for predicting no change"}}, "atoms_in_the_cell": {"Ge": 23, "Se": 47, "Te": 30}, "density_g_per_cm3": 4.73, "youngs_modulus_gpa": 16.076, "mean_coordination": 2.44, "mean_bond_length_angstrom": 2.489, "formation_energy_ev_per_atom": -0.093, "bulk_modulus_gpa": 14.029, "shear_modulus_gpa": 6.14, "failures": [], "structure_from_the_learned_potential": {"cubic_cell_side_angstrom": 14.744, "positions_angstrom": {"Ge": [[0.51, 6.948, 4.718], [7.349, 0.257, 3.872], [0.393, 9.031, 14.029], [9.17, 2.991, 11.604], [7.518, 11.388, 10.747], [13.688, 13.721, 7.013], [13.145, 1.392, 4.342], [2.005, 11.837, 7.624], [14.498, 12.503, 14.1], [13.031, 4.722, 2.821], [7.465, 11.695, 2.386], [6.846, 12.254, 13.736], [6.774, 8.843, 0.368], [7.637, 10.01, 7.431], [3.238, 6.174, 6.895], [3.472, 7.206, 0.032], [9.478, 14.128, 0.682], [0.294, 10.547, 5.077], [10.675, 3.195, 0.461], [11.538, 1.059, 9.362], [4.517, 9.311, 8.652], [11.37, 10.612, 12.544], [12.803, 14.361, 1.916]], "Se": [[5.746, 12.618, 1.014], [0.583, 5.076, 3.268], [7.329, 6.676, 14.146], [14.537, 1.039, 6.226], [11.596, 2.86, 7.804], [1.052, 9.734, 7.145], [8.924, 0.841, 5.543], [9.567, 0.799, 10.655], [4.693, 5.612, 1.296], [7.539, 9.328, 2.609], [2.05, 11.36, 3.745], [11.954, 3.415, 4.469], [5.452, 12.457, 11.859], [13.221, 12.058, 5.345], [1.26, 7.457, 0.83], [9.762, 12.132, 1.884], [1.641, 11.073, 14.126], [7.983, 0.943, 1.679], [7.262, 3.013, 13.004], [9.329, 9.89, 5.765], [0.41, 13.187, 8.794], [7.491, 12.167, 8.367], [1.354, 4.084, 13.227], [14.076, 8.815, 3.78], [3.512, 11.355, 9.39], [3.033, 7.486, 8.902], [13.526, 12.151, 1.531], [14.564, 1.072, 2.47], [8.713, 13.683, 13.235], [5.53, 9.37, 6.506], [11.651, 6.638, 3.113], [2.858, 7.377, 4.885], [6.77, 12.714, 4.407], [0.461, 0.059, 13.937], [5.728, 1.965, 4.337], [8.036, 10.232, 13.65], [11.087, 3.718, 12.79], [13.087, 12.326, 12.24], [13.269, 0.806, 10.952], [8.668, 4.477, 9.787], [8.337, 8.317, 8.994], [11.455, 14.513, 3.865], [13.049, 3.894, 0.63], [4.46, 9.33, 0.48], [11.437, 14.044, 7.721], [11.553, 0.374, 0.022], [3.517, 7.072, 12.409]], "Te": [[3.207, 12.842, 5.511], [6.301, 8.94, 10.564], [11.082, 4.941, 9.161], [12.519, 8.465, 10.964], [9.264, 7.347, 12.556], [0.311, 2.255, 9.885], [14.659, 4.63, 11.192], [0.496, 8.019, 11.626], [4.03, 3.149, 8.776], [3.167, 1.153, 7.089], [9.709, 5.949, 1.59], [5.447, 4.799, 6.866], [3.668, 4.417, 12.228], [11.754, 6.753, 13.708], [10.61, 8.065, 7.017], [3.947, 3.122, 0.637], [3.022, 0.105, 14.06], [1.306, 4.517, 7.436], [7.14, 6.3, 4.624], [12.692, 9.119, 0.231], [7.371, 1.382, 7.524], [5.353, 14.256, 7.782], [6.227, 0.697, 12.294], [9.184, 5.626, 6.344], [14.072, 6.41, 6.945], [12.546, 10.214, 8.688], [7.927, 4.263, 2.925], [3.588, 1.281, 11.538], [10.494, 11.454, 10.058], [3.531, 1.817, 3.075]]}}, "structure_relaxed_by_dft": {"cubic_cell_side_angstrom": 14.788, "positions_angstrom": {"Ge": [[0.623, 7.201, 4.493], [7.416, 0.335, 3.865], [0.268, 8.923, 13.822], [9.194, 2.953, 11.714], [7.375, 11.107, 10.577], [13.676, 13.757, 7.1], [13.316, 1.383, 4.293], [2.116, 11.987, 7.677], [14.492, 12.459, 13.957], [13.153, 4.824, 2.851], [7.555, 11.757, 2.421], [7.02, 12.201, 13.814], [6.779, 8.801, 0.508], [7.701, 9.659, 7.354], [3.119, 6.187, 6.892], [3.492, 7.095, 0.108], [9.543, 14.21, 0.708], [0.351, 10.872, 4.995], [10.747, 3.157, 0.56], [11.633, 1.158, 9.448], [4.531, 9.265, 8.631], [11.231, 10.675, 12.747], [12.947, 14.424, 1.825]], "Se": [[5.847, 12.63, 1.007], [0.676, 5.23, 3.153], [7.362, 6.591, 14.455], [14.634, 0.95, 6.224], [11.742, 2.977, 7.912], [1.38, 9.909, 6.855], [9.077, 0.933, 5.46], [9.613, 0.809, 10.68], [4.546, 5.443, 1.449], [7.647, 9.394, 2.698], [1.517, 12.675, 3.953], [12.173, 3.439, 4.505], [5.709, 12.471, 11.871], [13.067, 11.879, 5.733], [1.172, 7.35, 0.572], [9.85, 12.181, 1.868], [1.537, 10.963, 13.941], [7.994, 0.97, 1.634], [7.306, 2.958, 13.153], [9.5, 10.197, 5.873], [0.402, 13.183, 8.861], [7.137, 11.782, 8.3], [1.135, 4.044, 13.103], [14.559, 9.189, 3.42], [3.543, 11.328, 9.431], [2.905, 7.549, 8.867], [13.533, 12.175, 1.389], [14.687, 1.15, 2.349], [8.872, 13.628, 13.298], [5.504, 9.227, 6.413], [11.766, 6.708, 3.295], [2.972, 7.413, 4.85], [6.94, 12.82, 4.435], [0.461, 14.75, 13.803], [5.644, 1.866, 4.381], [8.057, 10.094, 13.746], [11.134, 3.635, 12.9], [12.958, 12.364, 12.18], [13.341, 0.931, 11.065], [8.685, 4.461, 9.917], [8.052, 7.558, 8.482], [11.657, 14.526, 3.808], [13.092, 3.995, 0.663], [4.45, 9.215, 0.677], [11.478, 14.072, 7.945], [11.617, 0.456, 14.784], [3.737, 6.866, 12.554]], "Te": [[3.417, 13.025, 5.642], [6.072, 8.844, 10.721], [11.103, 4.969, 9.343], [12.183, 8.716, 10.895], [9.169, 7.196, 12.693], [0.533, 1.964, 9.874], [0.192, 4.559, 10.787], [0.095, 8.036, 11.371], [3.837, 3.305, 9.043], [3.378, 1.078, 7.394], [9.756, 6.039, 1.849], [5.239, 4.696, 6.975], [3.604, 4.301, 12.506], [11.643, 6.654, 13.844], [11.363, 8.725, 6.837], [3.709, 2.967, 0.712], [3.002, 0.062, 14.184], [1.054, 4.612, 7.199], [6.743, 6.394, 4.72], [12.723, 9.01, 0.222], [7.636, 1.86, 7.372], [5.796, 14.721, 8.049], [6.303, 0.631, 12.429], [8.952, 6.248, 6.451], [14.081, 6.657, 6.637], [12.763, 10.34, 8.607], [8.075, 4.401, 3.348], [3.648, 1.046, 11.611], [9.972, 11.176, 10.289], [3.495, 1.408, 3.104]]}}, "run_times": ["melt and quench on a learned NEP in LAMMPS, and an anneal on PET-MAD-S 1.6, 6 runs (100 atoms): 923 to 1,603 s each on 4 vCPUs (AMD EPYC).", "r²SCAN+rVV10 relaxation in VASP, 6 runs (100 atoms): 519 to 2,143 s each on 16 vCPUs (AMD EPYC, Intel Xeon).", "r²SCAN response to a field in VASP, 4 runs (100 atoms): 2,645 to 12,411 s each on 16 vCPUs (AMD EPYC).", "r²SCAN+rVV10 force constants in VASP, 3 runs (100 atoms): 581 to 855 s each on 16 vCPUs (AMD EPYC).", "r²SCAN+rVV10 elastic constants in VASP, 6 runs (100 atoms): 899 to 2,719 s each on 16 vCPUs (AMD EPYC, Intel Xeon).", "HSE06 levels in VASP, 4 runs (100 atoms): 174 to 472 s each on 16 vCPUs (AMD EPYC, Intel Xeon).", "r²SCAN optical spectrum in VASP, 4 runs (100 atoms): 821 to 1,226 s each on 16 vCPUs (AMD EPYC)."]}